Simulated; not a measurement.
{"formula": "VCoPd", "space_group": "C2/m", "property": "magnetic ground state among collinear orders", "method": {"name": "r²SCAN", "program": "dft", "known_error": "On metals of V to Ni other than oxides and halides in our tests, it told rightly whether a magnet has a net moment or is an antiferromagnet in 82 of 96, made strong magnets' net moments 14% too large on average, and gave moments to 13 of 22 that have no magnetic order. Its competing phases and elements may have used any of our builds. Put on one zero, their energies agreed within 0.13 meV per atom in nine of ten, but about one magnetic run in fifty ended in another state."}, "notes": ["The moments are spins alone, and a site's is that within a sphere whose radius is about 0.4 of its atom's shortest bond.", "r²SCAN puts the magnetic metals Cr, Fe and Co too low in energy beside many of their compounds, so one that has been made can seem unstable, most of all where that element is among its competing phases.", "Plain r²SCAN's moments in the antiferromagnetic metals that we tested were about right where the measured ones are large, but 1 to 2 μB too high where those are about 2 μB or less. Plain r²SCAN also gives moments, small or large, to many metals that have no magnetic order."], "caution": "Some of these results are doubtful; see the notes after them.", "values": {"magnetic_order": "antiferromagnetic", "kind_of_order_is_decided_in_this_method": true, "net_moment_μB_per_formula_unit": 0.0, "site_moments_μB": {"V": [0.03, -0.03], "Co": [1.59, -1.59]}, "list_of_orders": [{"order": "spins opposed in none of the Co–Co pairs at 2.42 Å, all at 2.61 Å, all at 5.91 Å, all at 6.57 Å and none at 6.60 Å", "energy_meV_per_magnetic_atom": -39}, {"order": "the ground state's order (spins opposed in none of the Co–Co pairs at 2.42 Å, all at 2.61 Å, none at 5.91 Å, none at 6.57 Å and all at 6.60 Å)", "energy_meV_per_magnetic_atom": -35}, {"order": "parallel spins", "energy_meV_per_magnetic_atom": 0}, {"order": "spins opposed in none of the Co–Co pairs at 2.42 Å, none at 2.61 Å, all at 5.91 Å, all at 6.57 Å and all at 6.60 Å", "energy_meV_per_magnetic_atom": 4.3}, {"order": "spins opposed in all of the Co–Co pairs at 2.42 Å, all at 2.61 Å, all at 5.91 Å, none at 6.57 Å and all at 6.60 Å", "energy_meV_per_magnetic_atom": 90}]}, "structure": {"cell": {"a": 8.938, "b": 2.851, "c": 6.475, "beta": 110.31}, "sites": [["V", "4i", 0.0208, 0, 0.2396], ["Co", "4i", 0.3471, 0, 0.9603], ["Pd", "4i", 0.3337, 0, 0.3895]], "relaxed_in": "r²SCAN", "starting_structure": "a calculated one from the Alexandria database"}, "ground_state": {"method": "r²SCAN", "program": "dft", "energy_above_hull_meV_per_atom": 45}, "notes_on_the_results": {"notes": ["By their coarse meshes of k-points, the list's energies can be several meV off.", "Spins are parallel out to 2.43 Å, and opposed in all of the Co–Co pairs at 2.60 Å and in none at 2.85 Å. The spins form alternating (101) layers, 2.1 Å apart.", "This is the lowest state found from 13 collinear starts. The list's distances and energies, per Co, are from rougher runs with fewer k-points, on the structure relaxed from parallel spins. With the two compared states relaxed and with the full k-points, this state lies 48 meV per Co below parallel spins. The order that is lowest in the list ends 0.6 meV per Co above this one. The list leaves out further states, from +34 up."]}}